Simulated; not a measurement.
{"formula": "CrPd6Au5", "space_group": "Immm", "property": "magnetic ground state among collinear orders", "method": {"name": "r²SCAN", "program": "dft", "known_error": "On metals of V to Ni other than oxides and halides in our tests, it told rightly whether a magnet has a net moment or is an antiferromagnet in 82 of 96, made strong magnets' net moments 14% too large on average, and gave moments to 13 of 22 that have no magnetic order. Its competing phases and elements may have used any of our builds. Put on one zero, their energies agreed within 0.13 meV per atom in nine of ten, but about one magnetic run in fifty ended in another state."}, "notes": ["The moments are spins alone, and a site's is that within a sphere whose radius is about 0.4 of its atom's shortest bond.", "The values with spin–orbit coupling rest on a further run, with no atom moved and the spins started along c. All the others leave it out.", "r²SCAN puts the magnetic metals Cr, Fe and Co too low in energy beside many of their compounds, so one that has been made can seem unstable, most of all where that element is among its competing phases.", "Plain r²SCAN's moments in the antiferromagnetic metals that we tested were about right where the measured ones are large, but 1 to 2 μB too high where those are about 2 μB or less. Plain r²SCAN also gives moments, small or large, to many metals that have no magnetic order."], "caution": "Some of these results are doubtful; see the notes after them.", "values": {"magnetic_order": "antiferromagnetic", "kind_of_order_is_decided_in_this_method": true, "net_moment_μB_per_formula_unit": 0.0, "site_moments_μB": {"Cr": [3.48, -3.48]}, "with_spin_orbit": {"sizes_of_spin_moments_μB": {"Cr": 3.47}}, "without_it_on_the_same_k_points": {"sizes_of_spin_moments_μB": {"Cr": 3.47}}, "list_of_orders": [{"order": "the ground state's order (spins opposed in all of the Cr–Cr pairs at 4.07 Å and half at 7.47 Å)", "energy_meV_per_magnetic_atom": -22}, {"order": "spins opposed in none of the Cr–Cr pairs at 4.07 Å and half at 7.47 Å", "energy_meV_per_magnetic_atom": -20}, {"order": "parallel spins", "energy_meV_per_magnetic_atom": 0}, {"order": "spins opposed in none of the Cr–Cr pairs at 4.07 Å and all at 7.47 Å", "energy_meV_per_magnetic_atom": 9.6}]}, "structure": {"cell": {"a": 4.019, "b": 7.869, "c": 12.088}, "sites": [["Cr", "2a", 0, 0, 0], ["Pd", "4h", 0, 0.2559, 0.5], ["Pd", "8l", 0, 0.2469, 0.1651], ["Au", "2d", 0.5, 0, 0.5], ["Au", "4i", 0, 0, 0.3338], ["Au", "4j", 0.5, 0, 0.164]], "relaxed_in": "r²SCAN", "starting_structure": "a guess, made by putting other elements into another crystal's structure, and relaxing or resizing it with learned potentials"}, "ground_state": {"method": "r²SCAN", "program": "dft", "energy_above_hull_meV_per_atom": 9}, "notes_on_the_results": {"notes": ["By their coarse meshes of k-points, the list's energies can be several meV off.", "Spins are opposed in all of the Cr–Cr pairs at 4.02 Å. The spins form alternating (110) layers, 3.6 Å apart.", "This is the lowest state found from four collinear starts. The list's distances and energies, per Cr, are from rougher runs with fewer k-points, on the structure relaxed from parallel spins. With the two compared states relaxed and with the full k-points, this state lies 33 meV per Cr below parallel spins."]}}